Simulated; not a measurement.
{"fragment": "CN", "formula": "CN", "covered_by": "AlCl*, 6 in the cell, or 6.6 a nm²", "face": "CoAl(110)", "about": "Part of a network of reactions for the thermal atomic layer deposition of CoAl on itself. The slab was cut from the crystal at rev-vdW-DF2's lattice (a = 2.839 Å), and is 6.2 Å thick, with its lowest 50% of atoms held and Al and Co outermost. It's the face that NiAl and RhAl have lowest in rev-vdW-DF2, and its surface energy is 5% above that of CoAl's own lowest, (210), at the middle of the film's range of chemical potentials. In rev-vdW-DF2's tests of this slab with Cl, CO and an adatom, a finer k-mesh than the energies' moved an energy of adsorption by up to 0.02 eV (0.8%), a wider cell (where the site was the same) by 0.006 eV (0.3%), and more held layers by 0.04 eV (1.9%), where the percentages are of those energies' mean size. The clean slab has no moment in rev-vdW-DF2, but r²SCAN+rVV10 has a magnetic state that is 41 meV an atom lower, which isn't used.", "method": "Plane-wave PAW DFT in our DFT code. rev-vdW-DF2 made the structures and vibrations, from starts that learned potentials proposed, and r²SCAN+rVV10, optB88-vdW and RPBE are single points on those structures. optB88-vdW is close kin to rev-vdW-DF2, so their agreement shows little. RPBE has no dispersion, so it binds large fragments too weakly, to the slab and to each other. A star marks what is adsorbed. Energies are electronic, with no zero-point energy unless they say so. PET-MAD ran with D3 dispersion. The slab is Al32Co32, with its lowest 32 atoms held, in a cell of 0.91 nm² by 22.5 Å, with a dipole correction. Its k-mesh is 2×2 shifted for structures and 3×3 shifted for energies, which are extrapolated from a Gaussian smearing of 0.2 eV. Each energy had a search for lower electronic states. rev-vdW-DF2's also tested for a magnet, and the other methods have spin only where it found one. In a bond or a structure the slab's atoms are marked (s) and the layer's (l), and z is from the slab's highest atom under the layer alone. Atoms count as bonded within 1.22 times the sum of their covalent radii plus 0.1 Å, and hollows of different stacking aren't told apart. Wavenumbers are with the slab held still, so by the reduced mass the stretch of a bond to one of its atoms is too low, by up to about half where that atom is much the lighter. The layer is held still too, so the stretch of a heavy atom's bond to one of its light atoms can be several times too low. The layer's copies are spectators, and whatever the equation names is added to them. Every structure has that same count, which stay whole on the slab but are arranged anew, and its energy is taken against the layer alone, as its own search arranged it, which needn't be the lowest way. What is added can squeeze the spectators into the rest of a small cell, which can cost more than on a wide face at this coverage. Only a metal atom that is added, bare or in a complex, may bond to spectators, and not if one of its ligands is their like. Any other bond to one counts as another species, and so as another step. Whether such a layer would form, or last at a process's temperature, isn't tested here.", "the_layer_alone_in_rev-vdW-DF2": {"copies_by_their_bonds": {"Al to 2 Al and 2 Co": 6}, "contacts_of_bonding_length_between_copies": {"Al–Cl": 6, "Al–Al": 4}}, "known_errors": ["Against 9 binding energies of H, O and small molecules on Ru, Rh and Ir, derived from measurements, the mean absolute error was 0.33 eV (29% of the mean size) in rev-vdW-DF2, 0.49 (43%) in r²SCAN+rVV10, 0.33 (29%) in optB88-vdW and 0.29 (25%) in RPBE. In rev-vdW-DF2, all of them were too strong. RPBE's error is mostly that of NH₃ and two alkanes, which it binds too weakly or not at all. In rev-vdW-DF2, 7 differences between them of over 0.2 eV (0.61 on average) were 25% off, and 100% had the right sign. So rev-vdW-DF2 missed our pass mark (0.2 eV and 25%, with differences under 50% off and 85% right in sign). Trends between faces are barely tested. No measured case had a halogen, a precursor or a large ligand, or was on Mo or a compound.", "That check is of clean faces. Among spectators only two values were checked, water's binding among O on Ru and CO's barrier to burning among O on Rh (with 0.44 of a layer, against the measured 0.5), and the mean absolute error was 0.18 eV (20% of the mean size) in rev-vdW-DF2, 0.33 (37%) in r²SCAN+rVV10, 0.18 (21%) in optB88-vdW and 0.27 (30%) in RPBE. These are too few for a pass.", "A lower arrangement may exist. A fragment that is no step's reactant has seldom had such a start.", "Of 161 random states and tops on covered faces, a search twice as long from another seed found one lower by over 0.1 eV for 29 (18%), by 1.12 eV at most, and only a higher one for 25. It found one for 1 of the 2 that had none.", "In 14 random cases with no spin in the narrower cells, VASP's r²SCAN+rVV10 gave the saddles' heights over their two ends within 0.008 eV of this program's on average (1.0% of their mean size), and 0.04 eV at worst."], "search": "The learned potential PET-MAD relaxed 72 starts, and then 32 changes to the lowest. Some were set aside, as it bonded to a spectator (33 starts); a spectator broke up (15 starts); a spectator rose out of contact with the slab (1 start). Another learned potential relaxed the lowest again. DFT relaxed 5 of the proposed structures.", "reaction": "CH4(g) + NH3(g) → CN* + 3.5 H2(g)", "its_energy_eV": {"covered": {"rev-vdW-DF2": 1.88, "r²SCAN+rVV10": 2.05, "optB88-vdW": 1.81, "RPBE": 2.55, "range": "0.74 eV, 36% of their mean size (0.24 eV without RPBE)", "signs": "agree"}, "clean": {"rev-vdW-DF2": 1.63, "r²SCAN+rVV10": 1.74, "optB88-vdW": 1.58, "RPBE": 2.22}}, "rise_from_the_clean_face_eV": {"rev-vdW-DF2": 0.25, "r²SCAN+rVV10": 0.32, "optB88-vdW": 0.23, "RPBE": 0.32, "range": "0.09 eV, 32% of their mean size (0.09 eV without RPBE)", "signs": "agree"}, "in_rev-vdW-DF2": {"bonded": "C to 2 Al and 2 Co", "bonded_on_the_clean_face": "C to 1 Al and 2 Co; N to 1 Al and 1 Co", "bonds_to_the_slab_Å": {"C1–Co(s)": [1.84, 2.13], "C1–Al(s)": [2.49, 2.52]}, "own_bonds_Å": {"C1–N2": 1.21}, "bader_charge_e": -0.97, "bader_charges_e": {"C1": 0.19, "N2": -1.16}, "work_function_eV": {"the_layer_alone": 4.66, "with_it": 4.74}, "wavenumbers_cm-1": "46 142 324 335 426 1834", "to_the_nearest_spectators_Å": ["C1–Al(l) 2.66", "C1–Cl(l) 3.52", "N2–Cl(l) 3.66"], "structure_Å": "C1 0.00 0.00 1.31; N2 -0.50 -0.75 2.11; Al(s) -1.80 1.03 -0.13; Al(s) 1.53 -1.33 -0.13; Co(s) -0.93 -1.26 -0.14; Co(s) 0.67 0.99 -0.09; Al(l) 1.49 2.15 1.80; Cl(l) -0.11 2.93 3.26; Cl(l) 1.78 -3.23 3.52"}, "doubts": ["Some of these results are doubtful; see the notes after them."], "notes_on_the_results": {"doubts": ["In rev-vdW-DF2 1 of 5 starts of CN* didn't stay as they were. The lowest of those bonded to a spectator, or changed or pushed off one, 0.45 eV below the given state, which may be short-lived."]}, "run_times": ["a search for a fragment's layers with the learned potential PET-MAD (84 atoms): 1,362 s on 16 vCPUs (AMD EPYC).", "anneals by molecular dynamics, and relaxations with a learned potential, and not DFT (76 atoms): 79 s on one shared H100.", "relaxations with a learned potential, and not DFT, 2 runs (76 to 78 atoms): 1 s each on one shared H100.", "rev-vdW-DF2 relaxation of a slab in our DFT code, 9 runs (76 to 78 atoms): 34 to 92 s each on 16 vCPUs (AMD EPYC, Intel Xeon).", "rev-vdW-DF2 single point on a slab in our DFT code, with a search for lower electronic states, 3 runs (76 to 78 atoms): 43 to 813 s each on 16 vCPUs (AMD EPYC, Intel Xeon).", "a search for a fragment's poses with the learned potential PET-MAD (66 atoms): 172 s on 16 vCPUs (AMD EPYC).", "a search for a fragment's poses among spectators with the learned potential PET-MAD (78 atoms): 374 s on 16 vCPUs (AMD EPYC).", "r²SCAN+rVV10 single point on a slab in our DFT code, with a search for lower electronic states, 2 runs (76 to 78 atoms): 124 to 258 s each on 16 vCPUs (AMD EPYC, Intel Xeon).", "optB88-vdW single point on a slab in our DFT code, with a search for lower electronic states, 2 runs (76 to 78 atoms): 55 to 99 s each on 16 vCPUs (AMD EPYC, Intel Xeon).", "RPBE single point on a slab in our DFT code, with a search for lower electronic states, 2 runs (76 to 78 atoms): 34 to 39 s each on 16 vCPUs (AMD EPYC, Intel Xeon).", "rev-vdW-DF2 force constants of an adsorbate by finite differences in our DFT code (78 atoms): 161 s on 16 vCPUs (Intel Xeon)."]}